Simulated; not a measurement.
{"fragment": "CH3C(O)O", "formula": "C2H3O2", "face": "Rh(211)", "about": "Part of a network of reactions for the thermal atomic layer deposition of Rh on itself. The slab was cut from the crystal at rev-vdW-DF2's lattice (a = 3.811 Å), and is 8.4 Å thick, with its lowest 50% of atoms held. It has (111) terraces three atoms wide, between (100) steps. In rev-vdW-DF2's tests of this slab with Cl, CO and an adatom, a finer k-mesh than the energies' moved an energy of adsorption by up to 0.02 eV (1.3%), a wider cell (where the site was the same) by 0.006 eV (0.4%), and more held layers by 0.03 eV (1.7%), where the percentages are of those energies' mean size. The clean slab has no moment in rev-vdW-DF2, but r²SCAN+rVV10 has a magnetic state that is 2 meV an atom lower, which isn't used.", "method": "Plane-wave PAW DFT. rev-vdW-DF2 made the structures and vibrations, from starts that learned potentials proposed, and r²SCAN+rVV10, optB88-vdW and RPBE are single points on those structures. optB88-vdW is close kin to rev-vdW-DF2, so their agreement shows little, and RPBE has no dispersion, so it binds large fragments too weakly. A star marks what is adsorbed. Each fragment is alone in its cell on a clean face, where a film that grows is crowded and rough. Energies are electronic, with no zero-point energy unless they say so. The slab is Rh72, with its lowest 36 atoms held, in a cell of 1.07 nm² by 25 Å, with a dipole correction. Its k-mesh is 2×2 shifted for structures and 3×3 for energies, which are extrapolated from a Gaussian smearing of 0.2 eV. Each energy had a search for lower electronic states. rev-vdW-DF2's also tested for a magnet, and the other methods have spin only where it found one. Free molecules and solids were relaxed in rev-vdW-DF2 too, in cells and meshes of their own, and each method has one cutoff for them and the slab. Atoms count as bonded within 1.22 times the sum of their covalent radii plus 0.1 Å, and hollows of different stacking aren't told apart. Wavenumbers are with the slab held still, so by the reduced mass the stretch of a bond to one of its atoms is too low, by up to about half where that atom is much the lighter.", "search": "The learned potential PET-MAD relaxed 112 starts, which were made by docking it at random sites. It then tried 64 changes to the lowest. Another learned potential relaxed 144 more starts. DFT relaxed 3 of the proposed structures.", "known_errors": ["Against 9 binding energies of H, O and small molecules on Ru, Rh and Ir, derived from measurements, the mean absolute error was 0.33 eV (29% of the mean size) in rev-vdW-DF2, 0.49 (43%) in r²SCAN+rVV10, 0.33 (29%) in optB88-vdW and 0.29 (25%) in RPBE. In rev-vdW-DF2, all of them were too strong. RPBE's error is mostly that of NH₃ and two alkanes, which it binds too weakly or not at all. In rev-vdW-DF2, 7 differences between them of over 0.2 eV (0.61 on average) were 25% off, and 100% had the right sign. So rev-vdW-DF2 missed our pass mark (0.2 eV and 25%, with differences under 50% off and 85% right in sign). Trends between faces are barely tested. No measured case had a halogen, a precursor or a large ligand, or was on Mo or a compound.", "A random 75 early fragments were searched again, about three times as hard and from another seed. In rev-vdW-DF2 that found a state over 0.1 eV lower (3% of a mean formation energy) in 6 of them, by at most 0.8 eV. The larger ones among them had had about 50 to 65 starts on PET-MAD, where later ones have 112."], "first_starts_that_became_something_else_on_PET-MAD": {"CH3* + CO2*": 1}, "formation_energy_eV": {"reaction": "2 CH4(g) + 2 H2O(g) → CH3C(O)O* + 4.5 H2(g)", "rev-vdW-DF2": 1.01, "r²SCAN+rVV10": 1.11, "optB88-vdW": 0.87, "RPBE": 1.93, "range": "1.06 eV, 86% of their mean size (0.24 eV without RPBE)", "signs": "agree"}, "in_rev-vdW-DF2": {"bonded": "O to 1 Rh (×2)", "bonds_to_the_slab_Å": {"O6–Rh(s)": [2.06], "O7–Rh(s)": [2.06]}, "own_bonds_Å": {"C1–H2": 1.1, "C1–H3": 1.1, "C1–H4": 1.09, "C1–C5": 1.5, "C5–O6": 1.27, "C5–O7": 1.27}, "bader_charge_e": -0.51, "bader_charges_e": {"C1": 0.03, "H2": 0.04, "H3": 0.04, "H4": 0.04, "C5": 1.54, "O6": -1.1, "O7": -1.1}, "work_function_eV": {"clean": 5.15, "with_it": 4.69}, "d_band_centre_of_the_bonded_atoms_when_clean_eV": -1.6, "largest_move_of_a_slab_atom_Å": 0.05, "wavenumbers_cm-1": "28 54 96 102 122 214 282 536 576 649 923 1005 1020 1336 1371 1400 1430 1460 2967 3034 3072", "poses_and_their_eV_above_it_on_the_structures_mesh": [["O to 1 Rh (×2)", 0.0], ["O to 1 Rh; O to 2 Rh", 0.31], ["O to 1 Rh (×2)", 0.34]], "structure_Å": "C1 0.00 0.00 4.14; H2 -0.66 -0.75 4.60; H3 -0.33 1.00 4.46; H4 1.03 -0.20 4.47; C5 -0.10 -0.13 2.65; O6 -1.03 0.53 2.07; O7 0.72 -0.91 2.07; Rh(s) -1.37 0.48 0.04; Rh(s) 0.75 -1.25 0.04"}, "run_times": ["a search for a fragment's poses with the learned potential PET-MAD (79 atoms): 1,247 s on 16 vCPUs (Intel Xeon).", "relaxations with a learned potential, and not DFT (79 atoms): 15 s on one shared H100.", "rev-vdW-DF2 relaxation of a slab, 4 runs (72 to 79 atoms): 34 to 230 s each on 16 vCPUs (AMD EPYC, Intel Xeon).", "rev-vdW-DF2 single point on a slab, with a search for lower electronic states, 3 runs (72 to 79 atoms): 25 to 916 s each on 16 vCPUs (AMD EPYC, Intel Xeon).", "r²SCAN+rVV10 single point on a slab, with a search for lower electronic states, 2 runs (72 to 79 atoms): 122 to 174 s each on 16 vCPUs (AMD EPYC).", "optB88-vdW single point on a slab, with a search for lower electronic states, 2 runs (72 to 79 atoms): 38 to 103 s each on 16 vCPUs (AMD EPYC, Intel Xeon).", "RPBE single point on a slab, with a search for lower electronic states, 2 runs (72 to 79 atoms): 29 to 109 s each on 16 vCPUs (AMD EPYC).", "rev-vdW-DF2 force constants of an adsorbate by finite differences in the DFT code, 2 runs (79 atoms): 353 to 561 s each on 16 vCPUs (AMD EPYC, Intel Xeon)."]}